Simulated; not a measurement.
{"title": "Further dissociation, on bare monoclinic HfO₂(-111): first Hf(NMe₂)₄ dissociates at its bond to NMe₂; and in this step the fragment gives NMe₂ to the face", "sort": "further dissociation", "process": "Steps of this sort occur in chemical vapour and atomic layer deposition. These molecules and this surface are one of many combinations that were calculated for comparison, and need not be a working process.", "equation": "Hf(NMe₂)₃* → Hf(NMe₂)₂* + NMe₂*", "notation": "A star marks what is bound to the surface. NMe₂ is dimethylamido.", "surface": "bare monoclinic HfO₂(-111), carrying the product of Hf(NMe₂)₄ → Hf(NMe₂)₃* + NMe₂*. Its Hf atom is bonded to three O of the face's own", "molecules": ["Hf(NMe₂)₄, tetrakis(dimethylamido)hafnium (TDMAH)"], "series": [{"series": "on several surfaces: first Hf(NMe₂)₄ dissociates at its bond to NMe₂; and in this step the fragment gives NMe₂ to the face", "what_changes": "the surface", "here": "bare monoclinic HfO₂(-111)"}, {"series": "on bare monoclinic HfO₂(-111): first M(NMe₂)₄ dissociates at its bond to NMe₂; and in this step the fragment gives NMe₂ to the face", "what_changes": "the central atom M", "here": "Hf"}, {"series": "on bare monoclinic HfO₂(-111): first HfL₄ dissociates at its bond to L; and in this step the fragment gives L to the face", "what_changes": "the ligand L", "here": "NMe₂"}, {"series": "on bare monoclinic HfO₂(-111): Hf(NMe₂)₄ loses one NMe₂ after another, the first as it arrives from the gas", "what_changes": "the number of ligands already lost", "here": 1}], "method": {"slab": "The slab was cut from the bulk crystal, with 3 trilayers, of which the lowest is held. Its back is bare and relaxed. The cell has r²SCAN+rVV10's own lattice constants. For this record DFT relaxed all but the 36 held atoms of the slab's 145 (Hf₃₇C₈H₂₄N₄O₇₂), in a periodic cell of 11.87 by 12.09 Å at 114° (1.31 nm²) that is 27.5 Å high.", "dft": "Plane-wave PAW DFT in our DFT code, with a cutoff of 540 eV (around which the plane waves fade out), the Γ point alone, Gaussian smearing of 0.01 eV and a dipole correction. Structures were converged on r²SCAN+rVV10's own forces, to 0.03 eV/Å unless a doubt says otherwise, by our optimiser, in which a learned potential only chooses the next point. Each energy is then a single point with a search for lower electronic states, magnetic ones included. The values in HSE06-D3(BJ), rev-vdW-DF2, RPBE and ωB97M-V are such single points on r²SCAN+rVV10's structures, and not those methods' own minima or saddles. RPBE has no dispersion term, so can put a state that dispersion binds, as it does a large adsorbed molecule, far too high.", "search": "Paths were searched with the potential PET-MAD (PET-MAD-S 1.6, learned from r²SCAN without spin), with D3(BJ) added. From 18 choices of reacting atoms it relaxed 211 poses with the bonds half made, tried to climb from 32 of them to saddles, and drove the bonds from 20 other starts, and found 25 paths, repeats included. The choices were of these sorts: towards a Hf atom bonded to one N and six O, with the Hf brought to an O atom bonded to three Hf; towards a Hf atom bonded to one N and six O; towards a Hf atom bonded to six O, with the Hf brought to an O atom bonded to three Hf; towards a Hf atom bonded to six O. A second learned potential made 190 further searches for saddles. 5 of the lowest paths were then tried in DFT. The record gives one that runs downhill from the gas if there is one, and otherwise the lowest, preferring those without side reactions. Each saddle has a negative curvature in DFT, and was followed down on both sides. A lower path, or another reaction altogether, may exist.", "zero_point_terms": "They are harmonic, from the vibrations of 20 atoms at and around the reacting bonds, with all the others held. Each is for r²SCAN+rVV10's own states, and needn't suit a method whose value is between others.", "warnings": "The optimiser's points go through the program's interface for dynamics, which can warn of a trajectory's energy whenever the search jumps to an unrelated structure. A real change of electronic state at a given structure shows against its single point, and is then listed as a doubt."}, "known_errors": ["This sort of step hasn't been checked against measurements. Where 17 of our saddles' energies from the gas were set against experiments, mostly for small molecules on silicon and metals, r²SCAN+rVV10 was off by 0.38 eV on average (70% of their mean size), and too low in 16. On the same structures the error was 0.30 eV (55%) in rev-vdW-DF2, 0.28 eV (51%) in RPBE.", "In 97 random steps of this kind, searched with one potential, a second search with twice the tries found a path more than 0.1 eV lower, or one with no barrier, in 16, where barriers averaged 0.9 eV. Three slower ones hadn't ended, and neither search can find a mechanism that wasn't among its routes.", "On our structures, mostly of non-metals, VASP's single points repeated 133 of r²SCAN+rVV10's barriers to 0.008 eV on average (1% of their mean size), and 159 reaction energies to 0.012 eV (1%). A finer k-mesh moved such values by under 0.01 eV on average (under 1%), and by 0.17 eV at most.", "Energies are electronic ones, extrapolated to no smearing, with no zero-point, thermal or entropy terms and no spin–orbit coupling. They hold for this slab and coverage, and the slab's size wasn't varied for this case."], "reacting_bonds": {"site_and_mechanism": "towards a Hf atom bonded to one N and six O, with the Hf brought to an O atom bonded to three Hf", "bonds_to_break": ["Hf109–N138"], "pairs_that_the_search_drew_together": ["Hf109–O104"]}, "outcome": "One saddle was found on the path.", "values": [{"quantity": "barrier", "definition": "The energy of the saddle less that of the surface before the step.", "eV": {"r²SCAN+rVV10": 1.81, "HSE06-D3(BJ)": 1.84, "rev-vdW-DF2": 1.67, "RPBE": 1.6, "ωB97M-V": 1.75}, "agreement": "The slab's 4 methods with dispersion span 0.17 eV, or 9% of r²SCAN+rVV10's value.", "zero_point_term_to_add_eV": {"r²SCAN+rVV10": -0.02}}, {"quantity": "reverse barrier", "definition": "The energy of the saddle less that of the path's end.", "eV": {"r²SCAN+rVV10": 0.51, "HSE06-D3(BJ)": 0.49, "rev-vdW-DF2": 0.39, "RPBE": 0.19, "ωB97M-V": 0.39}, "agreement": "The slab's 4 methods with dispersion span 0.12 eV, or 24% of r²SCAN+rVV10's value.", "zero_point_term_to_add_eV": {"r²SCAN+rVV10": 0.01}}, {"quantity": "reaction energy", "definition": "The energy of the path's end less that of the surface before the step. It's negative where the step releases energy. The product is the minimum in which this path ends, and may not be the lowest.", "eV": {"r²SCAN+rVV10": 1.29, "HSE06-D3(BJ)": 1.35, "rev-vdW-DF2": 1.28, "RPBE": 1.41, "ωB97M-V": 1.36}, "agreement": "The slab's 4 methods with dispersion agree on the sign, and span 0.08 eV, or 6% of r²SCAN+rVV10's value. RPBE, without dispersion, has the same sign as r²SCAN+rVV10.", "zero_point_term_to_add_eV": {"r²SCAN+rVV10": -0.02}}], "notes": ["A separate search over sites and conformers found no product of this equation alone that lies more than 0.05 eV below this path's.", "No rate is given, since the barrier or the vibrations that were calculated don't support one."], "states": {"about": "All of these are r²SCAN+rVV10's, unless a key names another method. An atom's number is its place in the cell, and a bonded neighbour is any atom within about 1.3 times the sum of the covalent radii, which at a saddle can be a mere contact. Energies count from the surface before the step, with any arriving gas far away. An imaginary wavenumber is from DFT's curvature along a direction that the optimiser's model gave, so its size is a lower limit. A slab's gap and edges are those of the whole thin slab at its k-points, surface states and underside included, so they aren't the material's own. The dipole is the whole cell's, and is positive where its positive end is on top.", "in_order": [{"state": "the surface before the step", "is": "a minimum", "energy_eV": 0.0, "lengths_Å": {"Hf109–N138": 2.2, "Hf109–O104": 4.2}, "bonded_neighbours_Å": {"O104": "Hf83 2.06, Hf92 2.11, Hf98 2.16", "Hf109": "O107 1.97, O100 2.28, O86 2.38, N129 2.03, N120 2.19, N138 2.20", "N138": "C139 1.46, C137 1.47, Hf109 2.20, Hf97 2.32"}, "bader_charges_e": {"O104": -1.35, "Hf109": 2.54, "N138": -1.26}, "gap_eV": {"r²SCAN+rVV10": 2.74, "HSE06-D3(BJ)": 3.68}, "band_edges_from_the_vacuum_eV": {"r²SCAN+rVV10": {"highest_filled": -4.37, "lowest_empty": -1.63}, "HSE06-D3(BJ)": {"highest_filled": -4.92, "lowest_empty": -1.24}}, "dipole_e_Å": 0.54}, {"state": "the path's start", "is": "a minimum", "energy_eV": 0.0, "lengths_Å": {"Hf109–N138": 2.2, "Hf109–O104": 4.2}}, {"state": "the saddle", "is": "a saddle", "energy_eV": 1.81, "lengths_Å": {"Hf109–N138": 2.51, "Hf109–O104": 2.28}, "imaginary_wavenumber_per_cm": 30, "bonded_neighbours_Å": {"O104": "Hf83 2.21, Hf109 2.28, Hf98 2.31", "Hf109": "O107 1.99, O86 2.25, O104 2.28, N129 2.04, N120 2.21, N138 2.51, C119 2.77", "N138": "C139 1.47, C137 1.48, Hf97 2.28, Hf109 2.51"}, "bader_charges_e": {"O104": -1.38, "Hf109": 2.56, "N138": -1.22}, "gap_eV": {"r²SCAN+rVV10": 2.74, "HSE06-D3(BJ)": 3.66}, "dipole_e_Å": 0.47, "other_bonds_since_the_reactants": "Hf92–O104 and O100–Hf109 parted"}, {"state": "the path's end", "is": "a minimum", "energy_eV": 1.29, "lengths_Å": {"Hf109–N138": 3.35, "Hf109–O104": 1.92}, "bonded_neighbours_Å": {"O104": "Hf109 1.92, Hf88 2.07", "Hf109": "O104 1.92, O107 2.04, O86 2.54, N129 2.03, N120 2.13", "N138": "C139 1.45, C137 1.46, Hf97 2.14"}, "bader_charges_e": {"O104": -1.27, "Hf109": 2.51, "N138": -1.22}, "gap_eV": {"r²SCAN+rVV10": 2.9, "HSE06-D3(BJ)": 3.88}, "dipole_e_Å": 0.39, "other_bonds_since_the_reactants": "Hf88–O104 formed, and Hf83–O104, Hf92–O104, Hf98–O104 and O100–Hf109 parted"}]}, "structures": {"about": "Positions in Å of the reacting groups and the atoms that hold them, with the vacuum along +z. The slab is periodic in its plane, so two bonded atoms may be printed a cell apart. The minima and saddles are r²SCAN+rVV10's.", "the path's start": "Hf83 2.15 9.10 13.22; O86 0.91 7.50 14.06; Hf88 1.97 5.68 13.34; Hf92 5.14 10.59 13.97; Hf97 -0.61 11.00 13.88; Hf98 5.08 7.14 13.88; O100 -1.61 8.90 14.28; O104 3.91 8.91 14.29; O107 1.13 9.99 14.78; Hf109 0.02 8.77 15.87; C119 -0.30 5.73 16.66; N120 -1.02 6.85 16.05; N129 1.04 8.69 17.62; C137 -0.27 11.66 16.94; N138 -1.02 10.69 16.13; C139 -2.43 10.77 16.53", "the saddle": "Hf83 2.16 9.07 13.13; O86 0.84 7.51 13.79; Hf88 1.99 5.70 13.33; Hf92 5.22 10.79 13.84; Hf97 -0.60 10.80 13.99; Hf98 4.95 7.06 14.00; O100 -1.80 8.90 14.16; O104 3.08 8.10 14.88; O107 1.28 10.03 14.67; Hf109 1.04 8.44 15.83; C119 0.30 5.85 16.50; N120 -0.57 6.93 16.01; N129 1.81 8.31 17.72; C137 0.16 11.38 16.92; N138 -0.59 10.31 16.22; C139 -1.91 10.28 16.84", "the path's end": "Hf83 1.99 9.14 13.13; O86 0.71 7.55 13.46; Hf88 2.00 5.78 13.58; Hf92 5.19 10.69 13.66; Hf97 -0.68 10.85 14.06; Hf98 5.18 6.93 13.89; O100 -1.78 8.91 14.13; O104 2.14 6.71 15.42; O107 1.09 9.74 14.84; Hf109 0.87 8.05 15.96; C119 -0.63 5.57 16.65; N120 -0.91 6.87 16.01; N129 1.29 8.19 17.93; C137 -0.23 11.75 16.91; N138 -1.04 10.79 16.17; C139 -2.42 10.95 16.58"}, "run_times": ["search for the lowest product with the learned potential PET-MAD and D3(BJ), 2 runs (145 atoms): 639 to 1,048 s each on 16 vCPUs (AMD EPYC, Intel Xeon).", "first guesses at the step's saddles with the learned potential PET-MAD and D3(BJ), 2 runs (145 atoms): 833 to 1,219 s each on 16 vCPUs (AMD EPYC, Intel Xeon).", "relaxations with a learned potential, and not DFT, 2 runs (145 atoms): 22 to 107 s each on one shared H100.", "checks of the proposed structures with the learned potential PET-MAD and D3(BJ), 3 runs (145 atoms): 34 to 294 s each on 8 vCPUs (AMD EPYC).", "r²SCAN+rVV10 relaxation in our DFT code, with the learned potential PET-MAD choosing the steps, 7 runs (108 to 145 atoms): 40 to 281 s each on 16 vCPUs (AMD EPYC, AMD EPYC 9755, Intel Xeon).", "r²SCAN+rVV10 single point in our DFT code, with a search for lower electronic states, 10 runs (108 to 145 atoms): 84 to 533 s each on 16 vCPUs (AMD EPYC, AMD EPYC 9755, Intel Xeon).", "r²SCAN+rVV10 relaxation of a molecule in our DFT code, with the learned potential PET-MAD choosing the steps (37 atoms): 97 s on 16 vCPUs (AMD EPYC).", "r²SCAN+rVV10 single point of a molecule in our DFT code, with a search for lower electronic states (37 atoms): 53 s on 16 vCPUs (AMD EPYC).", "search for the step's paths with the learned potential PET-MAD and D3(BJ) (145 atoms): 3,434 s on 16 vCPUs (Intel Xeon).", "searches for saddles and their ends with a learned potential, and not DFT, 3 runs (145 atoms): 23 to 282 s each on one shared H100.", "turning groups about their bonds, with no energies: 3 s on 4 vCPUs (AMD EPYC).", "r²SCAN+rVV10 search for saddles and their ends in our DFT code, with the learned potential PET-MAD choosing the steps (145 atoms): 3,047 s on 16 vCPUs (Intel Xeon).", "rev-vdW-DF2 single point in our DFT code, with a search for lower electronic states (145 atoms): 81 s on 16 vCPUs (AMD EPYC).", "RPBE single point in our DFT code, with a search for lower electronic states (145 atoms): 73 s on 16 vCPUs (Intel Xeon).", "HSE06-D3(BJ) single point in our DFT code, with a search for lower electronic states (145 atoms): 927 s on 16 vCPUs (AMD EPYC).", "ωB97M-V single point in our DFT code, with a search for lower electronic states (145 atoms): 1,808 s on 16 vCPUs (AMD EPYC).", "rev-vdW-DF2 single points on 2 structures in our DFT code, with a search for lower electronic states (145 atoms): 186 s on 16 vCPUs (Intel Xeon).", "RPBE single points on 2 structures in our DFT code, with a search for lower electronic states (145 atoms): 196 s on 16 vCPUs (Intel Xeon 6975P-C).", "HSE06-D3(BJ) single points on 2 structures in our DFT code, with a search for lower electronic states (145 atoms): 1,530 s on 16 vCPUs (AMD EPYC).", "ωB97M-V single points on 2 structures in our DFT code, with a search for lower electronic states (145 atoms): 4,917 s on 16 vCPUs (AMD EPYC).", "r²SCAN+rVV10 force constants by finite differences in our DFT code, 3 runs (145 atoms): 2,028 to 4,143 s each on 16 vCPUs (Intel Xeon)."]}